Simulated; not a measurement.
{"defect": "interstitial O", "place": "4.3 Å into the amorphous In₃GaZn₂O₈ from interface 2, amorphous In₃GaZn₂O₈ over amorphous HfO₂", "stack": "amorphous HfO₂ on amorphous In₃GaZn₂O₈", "series": ["interstitial O in a stack of amorphous HfO₂ on amorphous In₃GaZn₂O₈, by its depth at interface 2, amorphous In₃GaZn₂O₈ over amorphous HfO₂"], "model": "The clean cell has 260 atoms and is 11.0 × 11.0 Å in the plane. It repeats 14 Å of amorphous In₃GaZn₂O₈ and 12 Å of amorphous HfO₂, with no vacuum. The periodic stack has 14 Å of amorphous In₃GaZn₂O₈ and 12 Å of amorphous HfO₂, with two abrupt interfaces and no hydrogen. Both glasses were melted and quenched together, with walls to keep their cations from mixing, on the learned potential NEP89, and then annealed on the learned potential PET-MAD, while a restraint kept the layers from polarising along the normal. This one was chosen from 8 that r²SCAN relaxed, by their energies, gaps, built-in fields and odd coordinations. It was quenched as InGaZnO₄, and In then replaced half of the Ga, evenly in depth and on the sites with more neighbours. r²SCAN aged it by keeping whichever of 812 local disturbances lowered it, and relaxed its atoms and its period at a fixed area. The glass rearranged on that replacement, with atoms moving by up to 2.3 Å, so a site may have other neighbours than in the InGaZnO₄ stack. The disorder of so small a cell leaves a built-in field of about 0.4 V/nm in the amorphous In₃GaZn₂O₈, in r²SCAN. It is one model of many possible local structures.", "method": "Plane-wave PAW DFT in our DFT code, with waves that fade out about a cutoff of 510 eV and end at 561, the one k-point (¼, ¼, ¼) and 0.01 eV of Gaussian smearing. The meta-GGA r²SCAN and the screened hybrid HSE06 each relaxed all the atoms, at a fixed lattice. The learned potential PET-MAD, which knows no charge, relaxed 109 starts near this site and proposed 32 forms. Rough neutral single points, and then the relaxed states' orbitals, suggested which charges could be stable with the Fermi level between about -0.3 and 2.5 eV on HSE06's scale below. No charge past ±4 was tried, nor past ±2 in a cell that differs from the clean one only by an O atom or an added H. r²SCAN relaxed the likeliest forms, and some that were built by rule, with the charge +2, +1, 0, −1 or −2. In each charge that it held, it also relaxed any new form among the lowest two that another learned potential found from those forms and 32 or more distortions. That search had two rounds, whose starts and forms are counted together, repeats included. The second had more and other distortions, and handed up to twice as many forms to r²SCAN. HSE06 relaxed the lowest of them and further starts, with the charge +2, +1, 0, −1 or −2. Each charge's lowest state was then solved again, in every functional, with a free spin and a search for lower electronic states. A charge counts only if it stays at the defect. Its periodic images are removed by this study's own solution of Komsa and Pasquarello's model, with a Gaussian charge and a fitted dipole between layers of calculated permittivity, lined up at the far atoms. As a check, HSE06 relaxed each state again in a cell of twice the area, without that search. A layer's band edges are calculated apart, in the same functional on a k-mesh, and lined up by the potential at its inner atoms. They are the bulk material's, and lack a thin layer's confinement, though a monolayer's are those of the lone sheet. A crystal's have r²SCAN's shift from spin–orbit coupling, which nothing else has, and a glass's lie in the tails of its bands. No energy has vibrations or temperature.", "known_errors": "Against 10 measured levels of dangling bonds at Si and SiC under SiO₂, HSE06 was 0.58 eV off on average (28% of the gap). That failed our check, as it did no better between like cases than predicting no change. On Si its +1/0 levels were on average 0.31 eV too low (28%), and its 0/−1 levels 0.13 eV too high (12%). On SiC those of a C adatom over a second-layer C, which may not be the measured centre, were 2.01 eV too high (62%). Against 46 measured levels of main-group defects in bulk crystals, placed in the middle of such stacks' channels, HSE06 gave a value for 43, and was 0.13 eV off on average (7% of the gap). That missed our marks, but beat predicting no change between like cases. Against 24 measured levels of transition metals placed likewise, HSE06 was 0.18 eV off on average (13% of the gap). That passed our check. Against 9 measured levels in insulators, which are less surely assigned, HSE06 gave a value for 7, and was 0.54 eV off on average (8% of the insulator's calculated gap), mostly too low. That missed our marks, but beat predicting no change between like cases. Against 36 measured valence offsets at insulators, HSE06 was 0.73 eV off on average (36% of their size), mostly too low. That missed our marks, but beat predicting no change between like cases. HSE06's isotropic hyperfine couplings were a median of 22% from 9 measured ones. That missed our marks, but beat predicting no change between like cases. A 4×4 k-mesh moved r²SCAN's formation energies of seven defects by up to 0.03 eV (about 1%) in a stack on Si that is 12 Å wide, and a Si vacancy's by 0.18 eV (about 5%) in one of 11 Å. The search for forms had one round unless the method says two, and it can miss a lower one, above all in a glass. After one round, a harder search put some charge over 0.1 eV lower in r²SCAN in 18 of 70 random defects, by 0.55 eV on average (19% of those formation energies) and up to 1.3. After two, a third round did so in 8 of 50 others, by 0.47 eV on average (23% of those formation energies) and up to 1.0. A state with fewer than two unpaired electrons had our DFT code's light search for lower electronic states, and its standard one lowered none of 180 such states. In 139 defects, VASP's r²SCAN levels on the same structures differed by 0.02 eV on average (0.8% of the first layer's HSE06 gap).", "notes": ["In HSE06's charge −1 and −2 the stack has rebonded well beyond the defect, and an atom over 5 Å away has moved by over 1 Å. Its energy and levels include that rearrangement.", "In a cell of twice the area, charge +2 relaxed to other bonds, which is part of its change there.", "In HSE06's charge −1 and −2 the atoms that have moved or rebonded reach nearly or right across the cell, so that form may need its own periodic images. ", "A level within about 1 eV of an edge of amorphous In₃GaZn₂O₈ may be that of a carrier which the glass traps by itself, beside the defect.", "In charge +2 it lies 2.1 Å into the amorphous In₃GaZn₂O₈ from interface 2, amorphous In₃GaZn₂O₈ over amorphous HfO₂.", "In charge +1 it lies 2.5 Å into the amorphous In₃GaZn₂O₈ from interface 2, amorphous In₃GaZn₂O₈ over amorphous HfO₂."], "conventions": "Edges, levels and orbitals count from each functional's own valence edge of amorphous In₃GaZn₂O₈, where that layer comes nearest to the defect. A formation energy has the Fermi level there, and exchanges atoms with O₂ molecules. Atoms keep their numbers in the clean stack. The near atoms' places count from the defect's centre, with z across the layers. Each is at its periodic image nearest that, so a bond may cross the cell's edge. An IAO charge is an atom's charge in our DFT code's intrinsic atomic orbitals. A distortion includes any shift of whole layers against each other, which so small a cell can exaggerate.", "band_edges_eV": {"HSE06": {"amorphous In₃GaZn₂O₈": {"valence": 0.0, "conduction": 2.26}, "amorphous HfO₂": {"valence": -0.14, "conduction": 5.42}}, "HISS": {"amorphous In₃GaZn₂O₈": {"valence": 0.0, "conduction": 3.19}, "amorphous HfO₂": {"valence": -0.14, "conduction": 6.21}}, "TASK": {"amorphous In₃GaZn₂O₈": {"valence": 0.0, "conduction": 2.07}, "amorphous HfO₂": {"conduction": 5.0}}, "r²SCAN": {"amorphous In₃GaZn₂O₈": {"valence": 0.0, "conduction": 1.18}, "amorphous HfO₂": {"valence": -0.24, "conduction": 4.21}}}, "lowest held charges as the Fermi level rises through the gap of amorphous In₃GaZn₂O₈": {"HSE06": ["+2", "0", "−2"], "HISS": ["+2", "0", "−2"], "TASK": ["0", "−2"], "r²SCAN": ["0", "−2"]}, "charge_transition_levels": [{"charges": "+2/+1", "eV": {"HSE06": 1.1, "HISS": 1.53, "TASK": -0.1}, "against amorphous In₃GaZn₂O₈": {"in the gap": ["HSE06", "HISS"], "under the valence edge": ["TASK"]}, "in_HSE06": {"both_charges_can_be_the_lowest": false, "mass_weighted_distortion_angstrom_root_u": 12.4, "note": "The two charges differ in their bonds, so the distortion and any relaxation energy include that rebonding, which may have a barrier.", "from the edges of amorphous In₃GaZn₂O₈, eV": {"over_valence": 1.1, "under_conduction": 1.16}, "from the edges of amorphous HfO₂, eV": {"over_valence": 1.24, "under_conduction": 4.32}, "eV in a cell of twice the area": 1.02}}, {"charges": "+2/0", "eV": {"HSE06": 0.71, "HISS": 1.13, "TASK": -0.39}, "against amorphous In₃GaZn₂O₈": {"in the gap": ["HSE06", "HISS"], "under the valence edge": ["TASK"]}, "in_HSE06": {"both_charges_can_be_the_lowest": true, "mass_weighted_distortion_angstrom_root_u": 20.6, "note": "The two charges differ in their bonds, so the distortion and any relaxation energy include that rebonding, which may have a barrier.", "from the edges of amorphous In₃GaZn₂O₈, eV": {"over_valence": 0.71, "under_conduction": 1.55}, "from the edges of amorphous HfO₂, eV": {"over_valence": 0.84, "under_conduction": 4.71}, "eV in a cell of twice the area": 0.67}}, {"charges": "+1/0", "eV": {"HISS": 0.73, "TASK": -0.68, "r²SCAN": -0.44}, "against amorphous In₃GaZn₂O₈": {"in the gap": ["HSE06", "HISS"], "under the valence edge": ["TASK", "r²SCAN"]}, "in_HSE06": {"both_charges_can_be_the_lowest": false, "mass_weighted_distortion_angstrom_root_u": 13.6, "note": "The two charges differ in their bonds, so the distortion and any relaxation energy include that rebonding, which may have a barrier.", "from the edges of amorphous In₃GaZn₂O₈, eV": {"under_conduction": 1.95}, "from the edges of amorphous HfO₂, eV": {"over_valence": 0.45, "under_conduction": 5.1}, "at the fixed atoms of charge +1": {"vertical_level_eV": 2.47, "relaxation_energy_eV": 2.16}, "eV in a cell of twice the area": 0.33}}, {"charges": "0/−1", "eV": {"HSE06": 1.82, "HISS": 2.29, "r²SCAN": 0.58}, "against amorphous In₃GaZn₂O₈": {"in the gap": ["HSE06", "HISS", "TASK", "r²SCAN"]}, "in_HSE06": {"both_charges_can_be_the_lowest": false, "mass_weighted_distortion_angstrom_root_u": 19.2, "note": "The two charges differ in their bonds, so the distortion and any relaxation energy include that rebonding, which may have a barrier.", "note_on_the_distortion": "Its largest move is O207's, about 7 Å from the defect, and may be a rearrangement of the stack's own. The atoms within 5 Å of the defect give 13.5 Å√u.", "from the edges of amorphous In₃GaZn₂O₈, eV": {"over_valence": 1.82, "under_conduction": 0.45}, "from the edges of amorphous HfO₂, eV": {"over_valence": 1.95, "under_conduction": 3.6}}}, {"charges": "0/−2", "eV": {"HSE06": 1.34, "HISS": 1.79, "TASK": 0.37, "r²SCAN": 0.42}, "against amorphous In₃GaZn₂O₈": {"in the gap": ["HSE06", "HISS", "TASK", "r²SCAN"]}, "in_HSE06": {"both_charges_can_be_the_lowest": true, "mass_weighted_distortion_angstrom_root_u": 22.3, "note": "The two charges differ in their bonds, so the distortion and any relaxation energy include that rebonding, which may have a barrier.", "from the edges of amorphous In₃GaZn₂O₈, eV": {"over_valence": 1.34, "under_conduction": 0.92}, "from the edges of amorphous HfO₂, eV": {"over_valence": 1.48, "under_conduction": 4.07}}}, {"charges": "−1/−2", "eV": {"HSE06": 0.87, "HISS": 1.29, "r²SCAN": 0.26}, "against amorphous In₃GaZn₂O₈": {"in the gap": ["HSE06", "HISS", "TASK", "r²SCAN"]}, "in_HSE06": {"both_charges_can_be_the_lowest": false, "mass_weighted_distortion_angstrom_root_u": 9.2, "note": "The two charges differ in their bonds, so the distortion and any relaxation energy include that rebonding, which may have a barrier.", "from the edges of amorphous In₃GaZn₂O₈, eV": {"over_valence": 0.87, "under_conduction": 1.39}, "from the edges of amorphous HfO₂, eV": {"over_valence": 1.01, "under_conduction": 4.55}, "at the fixed atoms of charge −1": {"vertical_level_eV": 2.49, "relaxation_energy_eV": 1.62}}}], "U = E(q+1) + E(q−1) − 2E(q), in eV, by q": {"+1": {"HSE06": -0.79, "HISS": -0.8, "TASK": -0.58}, "0": {"HSE06": 1.5, "HISS": 1.56, "r²SCAN": 1.02}, "−1": {"HSE06": -0.94, "HISS": -0.99}}, "charge_states": [{"charge": "+2", "formation_energy_eV": {"HSE06": -0.26, "HISS": -1.19}, "in_HSE06": {"net_spin_moment_mu_B": 0, "atoms": [{"atom": "O261", "bonds_angstrom": {"O231": 1.411, "O230": 1.428, "In32": 2.216}, "bond_angles_degrees": [94.6, 106.5, 111.7], "iao_charge": -0.01}, {"atom": "In24", "bonds_angstrom": {"O253": 2.019, "O222": 2.047, "O77": 2.05, "O93": 2.103}, "bond_angles_degrees": [94.7, 96.3, 100.7, 116.8, 122.1, 123.5], "iao_charge": 1.26, "iao_charge_in_the_clean_stack": 1.25}, {"atom": "O206", "bonds_angstrom": {"Ga18": 1.918, "In13": 2.136, "Zn49": 2.168, "In40": 2.32}, "bond_angles_degrees": [86.4, 88.2, 95.6, 123.3, 126.4, 131.8], "iao_charge": -0.93, "iao_charge_in_the_clean_stack": -0.82}, {"atom": "In32", "bonds_angstrom": {"O75": 2.037, "O70": 2.052, "O233": 2.166, "O261": 2.216, "O192": 2.221, "O93": 2.357}, "iao_charge": 1.2, "iao_charge_in_the_clean_stack": 1.17}, {"atom": "O230", "bonds_angstrom": {"O261": 1.428, "Zn50": 2.203, "Hf155": 2.275, "In35": 2.498}, "bond_angles_degrees": [87.0, 95.8, 110.4, 114.3, 120.5, 124.0], "iao_charge": -0.49, "iao_charge_in_the_clean_stack": -0.99}, {"atom": "O231", "bonds_angstrom": {"O261": 1.411, "Zn44": 2.084, "In13": 2.429, "Hf152": 2.473}, "bond_angles_degrees": [89.6, 93.4, 105.4, 119.9, 122.7, 122.7], "iao_charge": -0.51, "iao_charge_in_the_clean_stack": -0.95}, {"atom": "In39", "bonds_angstrom": {"O125": 2.116, "O225": 2.13, "O70": 2.15, "O102": 2.186, "O61": 2.302}, "iao_charge": 1.19, "iao_charge_in_the_clean_stack": 1.18}, {"atom": "O181", "bonds_angstrom": {"Ga7": 1.904, "In27": 2.092, "In36": 2.182}, "bond_angles_degrees": [110.3, 115.8, 125.7], "iao_charge": -0.82, "iao_charge_in_the_clean_stack": -0.81}], "new_bonds_angstrom": {"In32–O233": 2.17, "In32–O261": 2.22, "Zn49–O206": 2.17, "Zn50–O124": 2.22, "Zn52–O220": 2.24, "O230–O261": 1.43, "O231–O261": 1.41}, "broken_bonds_angstrom": {"In24–O206": 3.2, "In32–O230": 2.73, "In32–O231": 2.95, "In39–O181": 2.63}, "largest_move_of_a_host_atom_angstrom": {"within 5 Å": 0.85, "beyond": 0.39}, "included_correction_for_periodic_images_eV": 0.18, "near_atoms_angstrom": {"O77": [-0.41, -0.55, 0.61], "In24": [1.61, -0.82, 0.44], "In1": [-1.1, 1.28, 1.14], "O261": [0.09, -2.15], "O93": [2.7, 0.75, -0.44], "O103": [-1.91, 2.05, -0.63], "In40": [-2.05, -1.99, 0.35], "O230": [-0.39, 1.04, -2.69], "O134": [-2.44, -0.97, -1.55], "O231": [0.57, -1.1, -2.92], "O124": [0.31, 3.14, 0.6], "O253": [2.2, -0.47, 2.34], "Zn50": [-0.38, 2.88, -1.5], "O206": [-0.26, -3.33, -0.26], "O222": [2.47, -2.28, -0.71], "O185": [-0.23, 1.81, 2.92], "In37": [2.28, 2.65, 0.31], "In32": [2.33, 1.25, -2.71], "In35": [-2.86, 0.96, -2.32], "O70": [1.56, 2.95, -1.86], "Zn44": [-1.42, -1.67, -3.15], "In13": [1.05, -3.27, -1.95], "Ga18": [0.21, -3.84, 1.53], "O233": [3.43, -0.56, -3.15], "Zn49": [-1.67, -4.43, -1.48], "O192": [1.51, 0.72, -4.71], "Hf155": [-0.51, 1.37, -4.94], "O75": [4.29, 1.76, -2.44], "Hf152": [2.25, -1.36, -4.71], "O125": [0.16, 3.39, -4.39], "O102": [1.54, -5.29, -1.68], "In39": [1.75, 4.41, -3.43], "In36": [3.35, -5.29, -0.37], "O61": [3.1, 3.07, -4.72], "In27": [5.38, 3.52, -2.41], "Ga7": [4.06, -4.37, -3.52], "O181": [4.04, 5.12, -2.35], "O225": [2.88, -5.33, -4.72]}}, "change of HSE06's formation energy in a cell of twice the area, eV": 0.04}, {"charge": "+1", "formation_energy_eV": {"HSE06": 0.85, "HISS": 0.34, "r²SCAN": 1.44}, "in_HSE06": {"net_spin_moment_mu_B": 1, "atoms": [{"atom": "O261", "bonds_angstrom": {"O230": 1.311, "In32": 2.222}, "bond_angles_degrees": [104.2], "iao_charge": -0.2}, {"atom": "O230", "bonds_angstrom": {"O261": 1.311, "Zn50": 2.194, "Hf155": 2.315, "In35": 2.329}, "bond_angles_degrees": [81.8, 94.7, 106.6, 110.4, 122.4, 133.4], "iao_charge": -0.3, "iao_charge_in_the_clean_stack": -0.99}, {"atom": "In32", "bonds_angstrom": {"O75": 2.135, "O70": 2.186, "O93": 2.193, "O261": 2.222, "O192": 2.231, "O233": 2.236, "O231": 2.37}, "iao_charge": 1.19, "iao_charge_in_the_clean_stack": 1.17}], "new_bonds_angstrom": {"In32–O261": 2.22, "Zn50–O124": 2.15, "O230–O261": 1.31}, "broken_bonds_angstrom": {"In32–O230": 2.84}, "largest_move_of_a_host_atom_angstrom": {"within 5 Å": 0.58, "beyond": 0.13}, "hirshfeld_spins": {"O261": 0.52, "O230": 0.34}, "hyperfine_couplings_MHz": [{"atom": "O261", "isotope": "O-17", "isotropic": -50.9, "principal_values": [-249.8, 46.5, 50.4]}, {"atom": "O230", "isotope": "O-17", "isotropic": -38.2, "principal_values": [-171.2, 26.1, 30.5]}, {"atom": "O231", "isotope": "O-17", "isotropic": -13.7, "principal_values": [-29.8, -5.8, -5.5]}, {"atom": "O186", "isotope": "O-17", "isotropic": -11.6, "principal_values": [-23.8, -5.5, -5.5]}], "localised_orbitals": [{"eV": 1.97, "spin": "down", "filling": 0.0, "share_on_the_near_atoms": 0.95, "largest_shares": {"O261": 0.49}}], "included_correction_for_periodic_images_eV": 0.06, "near_atoms_angstrom": {"O77": [-0.48, -0.48, 0.74], "In24": [1.48, -1.11, 0.4], "O261": [0.05, 0.74, -1.77], "In1": [-1.15, 1.36, 1.12], "O93": [2.59, 0.58, -0.39], "In40": [-2.02, -1.92, 0.39], "O206": [-2.92, -0.09], "O134": [-2.34, -0.89, -1.56], "O103": [-2.0, 2.18, -0.61], "O230": [-0.66, 1.29, -2.73], "O253": [2.16, -0.6, 2.27], "O231": [1.05, -1.23, -2.84], "O124": [0.29, 3.2, 0.58], "Zn50": [-0.44, 3.06, -1.44], "In32": [2.14, 0.85, -2.52], "In37": [2.22, 2.58, 0.24], "Zn44": [-0.94, -1.38, -3.0], "O185": [-0.27, 1.87, 2.91], "O70": [1.51, 2.84, -1.87], "In35": [-2.94, 1.03, -2.3], "O233": [3.64, -0.68, -3.16], "O192": [1.53, 0.69, -4.66], "O75": [4.09, 1.72, -2.39], "Hf155": [-0.43, 1.4, -5.03]}}, "change of HSE06's formation energy in a cell of twice the area, eV": -0.04}, {"charge": "0", "formation_energy_eV": {"HSE06": 1.16, "HISS": 1.07, "r²SCAN": 1.0}, "in_HSE06": {"net_spin_moment_mu_B": 0, "atoms": [{"atom": "O261", "bonds_angstrom": {"O77": 1.488, "In24": 2.105, "In1": 2.197}, "bond_angles_degrees": [66.0, 97.0, 137.1], "iao_charge": -0.49}, {"atom": "In24", "bonds_angstrom": {"O253": 2.038, "O261": 2.105, "O222": 2.112, "O93": 2.156, "O206": 2.207}, "iao_charge": 1.27, "iao_charge_in_the_clean_stack": 1.25}, {"atom": "O77", "bonds_angstrom": {"O261": 1.488, "In1": 2.094, "In40": 2.128}, "bond_angles_degrees": [73.5, 111.2, 128.2], "iao_charge": -0.47, "iao_charge_in_the_clean_stack": -0.84}], "new_bonds_angstrom": {"In1–O261": 2.2, "In24–O261": 2.1, "Zn49–O99": 2.21, "O77–O261": 1.49}, "broken_bonds_angstrom": {"In24–O77": 2.72}, "largest_move_of_a_host_atom_angstrom": {"within 5 Å": 0.65, "beyond": 0.44}, "included_correction_for_periodic_images_eV": 0.0, "near_atoms_angstrom": {"O261": [0.0, 0.0, 0.0], "O77": [-0.85, -0.56, 1.08], "In24": [1.7, -1.18, 0.38], "In1": [-1.19, 1.51, 1.07], "O93": [2.65, 0.59, -0.41], "O206": [0.22, -2.77, 0.01], "O134": [-2.36, -0.89, -1.5], "In40": [-2.12, -2.1, 0.35], "O103": [-2.02, 2.2, -0.72], "O230": [-0.31, 1.16, -2.83], "Zn44": [-0.79, -1.04, -2.79], "O231": [1.18, -1.14, -2.72], "O253": [2.16, -0.6, 2.28], "In32": [1.89, 0.89, -2.49], "O124": [0.24, 3.19, 0.63], "In37": [2.17, 2.57, 0.25], "O185": [-0.31, 1.88, 2.92], "O222": [2.84, -2.62, -0.66]}}, "change of HSE06's formation energy in a cell of twice the area, eV": -0.03, "higher_forms_without_the_electronic_search": {"r²SCAN": [{"eV_higher": 0.26, "net_spin_moment_mu_B": 0, "new_bonds_angstrom": {"In5–O260": 2.36, "In24–O261": 2.1, "In32–O261": 2.13, "In36–O222": 2.29, "O93–O261": 1.46, "Hf144–O195": 2.53}, "broken_bonds_angstrom": {"In5–O195": 3.3, "In24–O93": 2.83, "In32–O93": 3.02}}, {"eV_higher": 0.3, "net_spin_moment_mu_B": 0, "new_bonds_angstrom": {"In5–O260": 2.39, "In24–O261": 2.23, "In27–O238": 2.45, "In32–O261": 2.09, "In35–O230": 2.12, "Hf144–O195": 2.54, "O231–O261": 1.46}, "broken_bonds_angstrom": {"In5–O195": 3.3, "In32–O230": 3.24, "In32–O231": 2.85, "Hf155–O238": 3.56}}, {"eV_higher": 0.51, "net_spin_moment_mu_B": 0, "new_bonds_angstrom": {"In5–O260": 2.4, "In24–O261": 2.3, "In32–O261": 2.18, "In36–O222": 2.29, "In37–O261": 2.16, "O93–O261": 1.49, "Hf144–O195": 2.54}, "broken_bonds_angstrom": {"In5–O195": 3.26, "In32–O93": 2.89, "In37–O93": 3.08}}, {"eV_higher": 0.59, "net_spin_moment_mu_B": 0, "new_bonds_angstrom": {"In32–O261": 2.18, "In35–O230": 2.28, "Zn44–O261": 2.16, "Zn50–O124": 2.27, "O230–O261": 1.48}, "broken_bonds_angstrom": {"In32–O230": 2.86}}, {"eV_higher": 0.69, "net_spin_moment_mu_B": 0, "new_bonds_angstrom": {"In1–O261": 2.12, "In5–O260": 2.35, "In24–O261": 2.1, "In35–O230": 2.27, "In37–O261": 2.3, "Zn46–O125": 2.02, "Zn49–O99": 2.16, "Zn50–O124": 2.16, "Zn50–O261": 2.07, "Zn54–O96": 2.18, "Hf144–O195": 2.52}, "broken_bonds_angstrom": {"In1–O124": 2.95, "In5–O195": 3.32, "Ga10–O107": 2.54, "In32–O230": 2.75, "Zn46–O81": 3.19, "Zn50–O96": 2.78}}, {"eV_higher": 0.72, "net_spin_moment_mu_B": 2, "new_bonds_angstrom": {"In1–O261": 2.12, "In5–O260": 2.37, "In24–O261": 2.1, "In35–O230": 2.27, "In37–O261": 2.3, "Zn50–O124": 2.14, "Zn50–O261": 2.08, "Zn54–O96": 2.27, "Hf144–O195": 2.53}, "broken_bonds_angstrom": {"In1–O124": 2.86, "In5–O195": 3.29, "In32–O230": 2.83, "Zn50–O96": 2.83}}]}}, {"charge": "−1", "formation_energy_eV": {"HSE06": 2.98, "HISS": 3.35}, "in_HSE06": {"net_spin_moment_mu_B": 1, "atoms": [{"atom": "O261", "bonds_angstrom": {"In24": 2.087, "In1": 2.143, "Zn50": 2.169, "In37": 2.373}, "bond_angles_degrees": [82.6, 86.1, 100.4, 102.3, 118.2, 153.7], "iao_charge": -0.88}, {"atom": "O77", "bonds_angstrom": {"In1": 2.072, "In40": 2.152}, "bond_angles_degrees": [118.3], "iao_charge": -0.54, "iao_charge_in_the_clean_stack": -0.84}, {"atom": "In1", "bonds_angstrom": {"O185": 2.071, "O77": 2.072, "O103": 2.109, "O261": 2.143, "O122": 2.16}, "iao_charge": 1.19, "iao_charge_in_the_clean_stack": 1.21}, {"atom": "O124", "bonds_angstrom": {"Zn52": 1.98, "In37": 2.054, "In14": 2.117}, "bond_angles_degrees": [100.3, 117.5, 122.6], "iao_charge": -1.0, "iao_charge_in_the_clean_stack": -0.95}, {"atom": "In5", "bonds_angstrom": {"O250": 2.024, "O105": 2.064, "O249": 2.073, "O260": 2.308, "O191": 2.382}, "iao_charge": 1.19, "iao_charge_in_the_clean_stack": 1.2}, {"atom": "O195", "bonds_angstrom": {"In2": 2.121, "In15": 2.147, "Hf143": 2.18, "Hf144": 2.52}, "bond_angles_degrees": [84.0, 91.3, 94.7, 103.6, 115.3, 141.1], "iao_charge": -0.84, "iao_charge_in_the_clean_stack": -0.85}, {"atom": "In6", "bonds_angstrom": {"O203": 2.007, "O234": 2.022, "O118": 2.041, "O93": 2.082}, "bond_angles_degrees": [96.8, 98.1, 110.3, 110.7, 112.4, 127.0], "iao_charge": 1.23, "iao_charge_in_the_clean_stack": 1.22}, {"atom": "O75", "bonds_angstrom": {"In27": 2.028, "In31": 2.071, "In32": 2.125}, "bond_angles_degrees": [101.9, 124.2, 133.9], "iao_charge": -0.84, "iao_charge_in_the_clean_stack": -0.81}], "new_bonds_angstrom": {"In1–O261": 2.14, "In5–O260": 2.31, "In24–O261": 2.09, "In27–O240": 2.19, "In35–O230": 2.16, "In37–O261": 2.37, "Zn49–O99": 2.24, "Zn50–O261": 2.17, "Zn54–O96": 2.15, "Hf144–O195": 2.52, "Hf151–O207": 2.34}, "broken_bonds_angstrom": {"In1–O124": 2.56, "In5–O195": 3.29, "In6–O75": 2.88, "In9–O218": 2.9, "In24–O77": 2.57, "In27–O207": 3.93, "In32–O230": 3.3, "Zn50–O96": 2.91, "Zn54–O234": 2.38, "Hf155–O238": 3.64}, "largest_move_of_a_host_atom_angstrom": {"within 5 Å": 0.91, "beyond": 1.26}, "hirshfeld_spins": {"O77": 0.7, "O261": 0.19}, "hyperfine_couplings_MHz": [{"atom": "O77", "isotope": "O-17", "isotropic": -35.2, "principal_values": [-265.3, 78.8, 80.7]}, {"atom": "O261", "isotope": "O-17", "isotropic": -27.2, "principal_values": [-96.2, 7.0, 7.4]}, {"atom": "O68", "isotope": "O-17", "isotropic": -9.3, "principal_values": [-35.9, 4.0, 4.1]}, {"atom": "Zn45", "isotope": "Zn-67", "isotropic": -5.3, "principal_values": [-6.5, -5.4, -3.9]}], "localised_orbitals": [{"eV": 2.2, "spin": "down", "filling": 0.0, "share_on_the_near_atoms": 0.86, "largest_shares": {"O77": 0.62, "O261": 0.17}}], "included_correction_for_periodic_images_eV": -0.04, "near_atoms_angstrom": {"O261": [0.48, 0.73, -0.13], "O77": [-0.78, -0.72, 1.37], "In24": [1.54, -1.01, 0.31], "In1": [-1.1, 1.31, 1.2], "Zn50": [-0.27, 2.26, -1.46], "O206": [0.17, -2.71, -0.03], "O134": [-2.35, -0.83, -1.44], "In40": [-2.12, -2.06, 0.35], "O103": [-1.99, 2.17, -0.51], "O231": [1.14, -1.02, -2.65], "Zn44": [-0.83, -0.98, -2.81], "O93": [3.04, 0.54, -0.39], "O253": [2.15, -0.54, 2.24], "In37": [2.14, 2.36], "O230": [-0.93, 1.29, -2.97], "O124": [0.35, 3.34, 0.59], "In32": [2.3, 0.82, -2.48], "O185": [-0.19, 1.94, 2.95], "O122": [-2.98, 1.16, 2.26], "In14": [-0.1, 4.0, 2.55], "Zn52": [-0.17, 4.93, -0.45], "O234": [-4.62, 1.89, -1.1], "In6": [5.12, 0.56, -0.26], "O75": [4.17, 1.82, -2.67], "O118": [5.23, 0.56, 1.78], "O203": [5.46, -1.28, -0.98], "In27": [4.98, 3.45, -1.78], "O105": [-2.39, -2.16, 5.46], "O260": [-4.71, -0.45, 4.31], "In31": [5.12, 0.68, -4.11], "In5": [-3.95, -1.16, 6.37], "O249": [-5.04, -2.88, 5.94], "O250": [-4.27, 7.24], "O191": [-2.49, -1.71, 8.16], "In15": [4.59, -0.21, 8.52], "In2": [5.3, -3.67, 7.8], "O195": [-5.49, -2.04, 9.14], "Hf144": [3.33, -2.88, 10.09], "Hf143": [-4.63, -1.55, 11.09]}}, "higher_forms_without_the_electronic_search": {"r²SCAN": [{"net_spin_moment_mu_B": 1, "new_bonds_angstrom": {"In1–O261": 2.13, "In5–O260": 2.32, "In24–O261": 2.08, "In27–O240": 2.19, "In35–O230": 2.16, "In37–O261": 2.32, "Zn49–O99": 2.2, "Hf144–O195": 2.53, "Hf151–O207": 2.32}, "broken_bonds_angstrom": {"In5–O195": 3.27, "In6–O75": 2.88, "In27–O207": 3.92, "In32–O230": 3.2, "Hf155–O238": 3.68}}, {"eV_higher": 0.25, "net_spin_moment_mu_B": 1, "new_bonds_angstrom": {"In1–O261": 2.12, "In5–O260": 2.35, "In24–O261": 2.09, "In35–O230": 2.24, "In37–O261": 2.31, "Zn50–O261": 2.1, "Zn54–O96": 2.3, "Hf144–O195": 2.52}, "broken_bonds_angstrom": {"In1–O124": 2.82, "In5–O195": 3.31, "In32–O230": 2.86, "Zn50–O96": 2.86}}, {"eV_higher": 0.33, "net_spin_moment_mu_B": 1, "new_bonds_angstrom": {"In1–O261": 2.12, "In5–O260": 2.4, "In24–O261": 2.09, "In37–O261": 2.45, "Hf144–O195": 2.52}, "broken_bonds_angstrom": {"In5–O195": 3.27}}]}}, {"charge": "−2", "formation_energy_eV": {"HSE06": 3.85, "HISS": 4.65, "r²SCAN": 1.83}, "in_HSE06": {"net_spin_moment_mu_B": 0, "atoms": [{"atom": "O261", "bonds_angstrom": {"In24": 2.072, "Zn50": 2.112, "In1": 2.145, "In37": 2.294}, "bond_angles_degrees": [83.4, 88.1, 100.6, 108.4, 115.3, 153.0], "iao_charge": -0.95}, {"atom": "In1", "bonds_angstrom": {"O77": 2.003, "O185": 2.085, "O103": 2.142, "O261": 2.145, "O122": 2.187}, "iao_charge": 1.19, "iao_charge_in_the_clean_stack": 1.21}, {"atom": "O124", "bonds_angstrom": {"Zn52": 1.95, "In37": 2.033, "In14": 2.105}, "bond_angles_degrees": [100.3, 116.0, 128.4], "iao_charge": -1.03, "iao_charge_in_the_clean_stack": -0.95}, {"atom": "In5", "bonds_angstrom": {"O250": 2.029, "O249": 2.07, "O105": 2.088, "O260": 2.277, "O191": 2.345}, "iao_charge": 1.18, "iao_charge_in_the_clean_stack": 1.2}, {"atom": "O195", "bonds_angstrom": {"In2": 2.124, "In15": 2.148, "Hf143": 2.167, "Hf144": 2.505}, "bond_angles_degrees": [84.5, 91.8, 95.4, 104.1, 114.3, 141.6], "iao_charge": -0.84, "iao_charge_in_the_clean_stack": -0.85}, {"atom": "In6", "bonds_angstrom": {"O203": 2.007, "O234": 2.02, "O118": 2.031, "O93": 2.074}, "bond_angles_degrees": [95.9, 97.2, 110.0, 110.9, 114.7, 126.2], "iao_charge": 1.23, "iao_charge_in_the_clean_stack": 1.22}, {"atom": "O75", "bonds_angstrom": {"In27": 2.029, "In31": 2.061, "In32": 2.128}, "bond_angles_degrees": [102.1, 124.8, 133.0], "iao_charge": -0.84, "iao_charge_in_the_clean_stack": -0.81}, {"atom": "In9", "bonds_angstrom": {"O132": 2.046, "O65": 2.137, "O260": 2.149, "O83": 2.203, "O121": 2.27, "O250": 2.363}, "iao_charge": 1.17, "iao_charge_in_the_clean_stack": 1.18}], "new_bonds_angstrom": {"In1–O261": 2.15, "In5–O260": 2.28, "In24–O261": 2.07, "In27–O240": 2.18, "In29–O209": 2.25, "In35–O230": 2.16, "In37–O261": 2.29, "Zn47–O77": 1.99, "Zn50–O261": 2.11, "Zn54–O96": 2.15, "Zn59–O188": 2.29, "Hf144–O195": 2.5, "Hf151–O207": 2.34}, "broken_bonds_angstrom": {"In1–O124": 2.81, "In5–O195": 3.39, "In6–O75": 2.92, "In9–O218": 3.03, "In24–O77": 3.13, "In27–O207": 3.94, "In32–O230": 3.28, "Zn47–O188": 3.3, "Zn50–O96": 2.95, "Zn54–O234": 2.39, "Hf155–O238": 3.62}, "largest_move_of_a_host_atom_angstrom": {"within 5 Å": 1.44, "beyond": 1.27}, "included_correction_for_periodic_images_eV": 0.05, "near_atoms_angstrom": {"O261": [0.52, 0.75, -0.07], "In24": [1.56, -0.99, 0.33], "In1": [-1.14, 1.15, 1.23], "O77": [-1.23, -0.78, 1.74], "Zn50": [-0.24, 2.24, -1.37], "O206": [0.14, -2.63, 0.05], "O134": [-2.34, -0.83, -1.41], "O103": [-1.99, 2.15, -0.46], "In40": [-2.14, -2.09, 0.43], "Zn44": [-0.83, -0.96, -2.78], "O231": [1.15, -1.01, -2.66], "O93": [3.07, -0.41], "O253": [2.12, -0.54, 2.26], "In37": [2.15, 2.32, 0.33], "O230": [-0.9, 1.3, -2.94], "O124": [0.42, 3.38, 0.52], "In32": [2.32, 0.82, -2.48], "O185": [-0.18, 1.94, 2.91], "O122": [-3.07, 1.2, 2.26], "In14": [-0.09, 3.98, 2.47], "Zn52": [-0.15, 4.95, -0.49], "O234": [-4.61, 1.89, -1.1], "In6": [5.14, 0.56, -0.24], "O75": [4.18, 1.83, -2.69], "O118": [5.18, 0.54, 1.79], "O203": [5.47, -1.28, -0.98], "O105": [-2.38, -2.11, 5.24], "O83": [3.82, 1.24, 4.67], "In27": [4.99, 3.44, -1.76], "O121": [-2.85, 2.01, 5.32], "O260": [-4.72, -0.42, 4.32], "In31": [5.14, 0.67, -4.1], "O65": [-5.07, 2.94, 3.59], "In9": [-5.06, 1.52, 5.18], "In5": [-3.88, -1.13, 6.31], "O249": [-4.98, -2.85, 5.95], "O250": [-4.28, 0.63, 7.23], "O191": [-2.46, -1.74, 8.08], "O132": [-5.47, 3.04, 6.49], "In15": [4.6, -0.21, 8.51], "In2": [5.31, -3.65, 7.79], "O195": [-5.49, -2.04, 9.17], "Hf144": [3.34, -2.88, 10.09], "Hf143": [-4.62, -1.54, 11.09]}}, "higher_forms_without_the_electronic_search": {"HSE06": [{"eV_higher": 0.18, "net_spin_moment_mu_B": 0, "new_bonds_angstrom": {"In1–O261": 2.21, "In5–O260": 2.27, "In24–O261": 2.07, "In27–O240": 2.19, "In35–O230": 2.14, "In37–O261": 2.27, "Zn50–O261": 2.07, "Zn54–O96": 2.2, "Hf144–O195": 2.51, "Hf151–O207": 2.34}, "broken_bonds_angstrom": {"In1–O124": 2.66, "In5–O195": 3.31, "In6–O75": 2.97, "In9–O218": 2.93, "In24–O93": 2.54, "In27–O207": 3.9, "In32–O230": 3.33, "Zn50–O96": 2.9, "Hf155–O238": 3.66}}], "r²SCAN": [{"eV_higher": 0.14, "net_spin_moment_mu_B": 0, "new_bonds_angstrom": {"In1–O261": 2.21, "In5–O260": 2.27, "In24–O261": 2.09, "In27–O240": 2.2, "In35–O230": 2.15, "In37–O261": 2.3, "Zn50–O261": 2.08, "Zn54–O96": 2.18, "Hf144–O195": 2.52, "Hf151–O207": 2.34}, "broken_bonds_angstrom": {"In1–O124": 2.6, "In5–O195": 3.3, "In6–O75": 2.87, "In27–O207": 3.89, "In32–O230": 3.29, "Zn50–O96": 2.86, "Hf155–O238": 3.66}}, {"eV_higher": 0.35, "net_spin_moment_mu_B": 0, "new_bonds_angstrom": {"In1–O261": 2.25, "In5–O260": 2.34, "Ga10–O93": 1.99, "In24–O261": 2.09, "In32–O261": 2.21, "In36–O222": 2.11, "In37–O261": 2.1, "Hf144–O195": 2.51}, "broken_bonds_angstrom": {"In5–O195": 3.33, "Ga10–O107": 2.93, "In24–O222": 2.91, "In32–O192": 2.6, "In32–O233": 2.98, "In37–O93": 3.39}}, {"eV_higher": 0.75, "net_spin_moment_mu_B": 0, "new_bonds_angstrom": {"In6–O261": 2.42, "Ga7–O222": 2.03, "Ga10–O93": 1.86, "In24–O261": 2.1, "In32–O261": 2.16, "In36–O222": 2.07, "In37–O261": 2.04, "Zn53–O98": 2.29, "O107–Hf145": 2.28}, "broken_bonds_angstrom": {"Ga7–O225": 2.86, "Ga10–O107": 3.43, "In24–O222": 3.63, "In32–O93": 3.81, "In32–O233": 3.11, "In37–O93": 4.39, "In40–O206": 2.8, "O94–Hf148": 2.88, "Hf141–O208": 2.94}}]}}], "charges_tried_and_not_held": {"r²SCAN": {"+2": "a hole lay in the stack's own filled states, wholly or in part"}}, "agreement_of_the_functionals": {"formation_energies_of_one_sign": "5 of 5"}, "run_times": ["r²SCAN relaxation in our DFT code, 28 runs (260 to 261 atoms): 135 to 2,431 s each on 16 vCPUs (AMD EPYC, AMD EPYC 9755, Intel Xeon, Intel Xeon 6975P-C, Intel Xeon Platinum 8259CL).", "search of the defect's forms with the learned potential PET-MAD, 2 runs (261 atoms): 325 to 660 s each on 16 vCPUs (AMD EPYC).", "r²SCAN single point with a search for lower states in our DFT code, 6 runs (260 to 261 atoms): 179 to 543 s each on 32 vCPUs (AMD EPYC).", "r²SCAN rough single points on the proposed forms in our DFT code, 8 runs (261 atoms): 153 to 590 s each on 16 vCPUs (AMD EPYC, AMD EPYC 9755, Intel Xeon).", "r²SCAN relaxation in our DFT code, 6 runs (260 to 261 atoms): 19 to 47 s each on one H100.", "relaxations with a learned potential, and not DFT, 8 runs (261 atoms): 8 to 21 s each on one shared H100.", "HSE06 relaxation in our DFT code (260 atoms): 35 s on one H200.", "HSE06 single point with a search for lower states in our DFT code, 6 runs (260 to 261 atoms): 1,199 to 4,780 s each on 32 vCPUs (AMD EPYC, Intel Xeon).", "HSE06 relaxation in our DFT code, 7 runs (261 atoms): 489 to 2,819 s each on 32 vCPUs (AMD EPYC, Intel Xeon).", "HISS single point with a search for lower states in our DFT code, 5 runs (261 atoms): 82 to 94 s each on one H100.", "HISS single point with a search for lower states in our DFT code (260 atoms): 1,479 s on 32 vCPUs (AMD EPYC).", "TASK single point with a search for lower states in our DFT code, 5 runs (261 atoms): 19 to 30 s each on one H100.", "TASK single point with a search for lower states in our DFT code (260 atoms): 177 s on 32 vCPUs (AMD EPYC).", "HSE06 single point with a search for lower states in our DFT code, 2 runs (261 atoms): 68 to 70 s each on one H100.", "HSE06 relaxation in our DFT code, 6 runs (520 to 521 atoms): 41 to 176 s each on one H100."]}